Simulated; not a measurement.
{"formula": "RbTlSiS3", "space_group": "C2/m", "property": "refractive index and optical absorption", "method": {"name": "r²SCAN+rVV10 by independent particles, moved to HSE06's gap, without excitons, local fields, phonons or spin–orbit coupling", "program": "dft", "known_error": "In our tests on 54 crystals with direct gaps over 1.2 eV, it missed the refractive index measured below the gap by 3% on average, while Abbe numbers were about a quarter too high, and absorption near the edge was often only half the measured."}, "notes": ["If p, d or f levels of Tl form a band edge, spin–orbit coupling mixes them, which can brighten a weak or forbidden transition, though not one that parity forbids, and can shrink the spread between polarisations.", "The onsets share the error of HSE06's gap. In our tests on 150 semiconductors to which it gave 1 to 4 eV, HSE06 missed the measured gap by 0.3 eV on average, and was up to about 1 eV too narrow in ionic ones.", "Coordinates of k are in the reciprocal axes of the conventional cell.", "The remaining notes are on the crystal's structure and ground state.", "The gap in r²SCAN+rVV10 is typically 20 to 30% too narrow, by our tests."], "caution": "Some of these results are doubtful; see the notes after them.", "values": {"refractive_index_at_long_wavelengths": 2.2, "electronic_permittivity": 4.84, "refractive_index_at_589_nm": 2.31, "refractive_index_at_589_nm_by_polarisation": {"at 19° from a": 2.25, "along b": 2.26, "at 53° from c": 2.42}, "birefringence_at_long_wavelengths": 0.142, "birefringence_at_589_nm": 0.176, "abbe_number": 14, "onset_of_direct_absorption_at_1_per_μm_eV": 3.55, "onset_above_band_gap_eV": 0.43, "onset_of_direct_absorption_at_10_per_μm_eV": 3.81, "direct_absorption_at_589_nm_per_μm": 0, "efficiency_of_an_ideal_solar_cell_0.5_μm_thick_by_direct_absorption_percent": 0.9}, "structure": {"cell": {"a": 12.857, "b": 6.721, "c": 9.374, "beta": 124.86}, "sites": [["Rb", "4i", 0.2045, 0, 0.8216], ["Tl", "4i", 0.3997, 0, 0.6097], ["Si", "4i", 0.1133, 0, 0.1813], ["S", "4g", 0, 0.2399, 0], ["S", "4i", 0.1101, 0, 0.4007], ["S", "4i", 0.2957, 0, 0.237]], "relaxed_in": "r²SCAN+rVV10", "starting_structure": "a calculated one, made by putting other elements into a structure from the Materials Project or the Crystallography Open Database and relaxing it with the learned potential PET-OMat"}, "ground_state": {"method": "r²SCAN+rVV10", "program": "dft", "energy_above_hull_meV_per_atom": 0, "magnetic_order": "none"}, "notes_on_the_results": {"notes": ["Every transition is moved up by 0.46 eV, which makes the least direct gap 3.49 eV, as in HSE06. The band gap in HSE06 is 3.13 eV, and without phonons nothing is absorbed between the two.", "The transition across r²SCAN+rVV10's least direct gap, at the zone-boundary point k = (0.5, 0.5, 0), is forbidden or nearly so: its Kane energy 2|p|²/m is under 0.01 eV. The first transition at that point whose mean Kane energy is 1 eV or more lies 0.33 eV higher.", "Some polarisation reaches 1 per μm at 3.51 eV, and at 3.70 eV all of them do, a spread of 0.19 eV. The first polarisation lies along b and the last at 10° from a, 90° apart.", "Up to 10 eV, the mean ε₂, smoothed by 0.1 eV, has peaks of 4.9 at 4.3 eV, 5.7 at 5.2 eV and 7.3 at 7.8 eV.", "Sunlight (AM1.5G) offers 1.3 mA/cm² above the band gap of 3.13 eV, of which a film 500 nm thick on a mirror, with no reflection at its front, absorbs 0.4 by direct transitions. With only the radiative loss of a perfect absorber with that gap, a film's efficiency would be 0.9%. With so indirect a gap a real film also absorbs with a phonon's help, as silicon does, and could be far more efficient.", "Spin–orbit coupling, which is left out, narrows the least direct gap by 0.18 eV, and may move the onsets by as much."]}, "run_times": {"this_property": ["HSE06 single point with band energies (12 atoms, 36 k-points, bands at 5 k-points): 19 s on 16 vCPUs (AMD EPYC).", "r²SCAN+rVV10 single point with independent-particle optics (12 atoms, 60 k-points, 104 bands, k·p interpolation between the k-points): 35 s on 4 vCPUs (AMD EPYC).", "r²SCAN+rVV10 single point with independent-particle optics (12 atoms, 60 k-points, 1 k-point for the optics, 26 empty bands): 44 s on 4 vCPUs (Intel Xeon).", "Together these used 10 vCPU-minutes."]}}